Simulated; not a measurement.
{"formula": "Y2IrAu3Ga4", "space_group": "P-4m2", "property": "Mössbauer parameters", "of": {"nucleus": "193Ir"}, "method": {"name": "r²SCAN", "program": "dft", "known_error": "These runs use's own PAW data, which differ from the ground state's."}, "notes": ["Spin–orbit coupling is left out, which can move the gradients at and beside Ir and Au. In our tests it moved some heavy elements' by next to nothing, and Bi's in Bi₂Se₃ by over half."], "values": {"sites": {"Ir": {"isomer_shift_mm_per_s": -0.55, "quadrupole_splitting_mm_per_s": -1.81, "Vzz_1e21_V_per_m2": -11.8, "asymmetry": 0, "Vzz_axis": "along c"}}}, "structure": {"cell": {"a": 4.13, "c": 11.083}, "sites": [["Y", "2g", 0, 0.5, 0.2408], ["Ir", "1a", 0, 0, 0], ["Au", "1b", 0.5, 0.5, 0], ["Au", "2g", 0, 0.5, 0.6437], ["Ga", "1c", 0.5, 0.5, 0.5], ["Ga", "1d", 0, 0, 0.5], ["Ga", "2g", 0, 0.5, 0.8676]], "relaxed_in": "r²SCAN", "starting_structure": "a calculated one from the Alexandria database"}, "ground_state": {"method": "r²SCAN", "program": "dft", "energy_above_hull_meV_per_atom": 67, "magnetic_order": "none"}, "notes_on_the_results": {"notes": ["The parameters are for atoms at rest. Velocities are for the γ ray of 73 keV. The splitting has the sign of eQVzz, for the ground level's tabulated quadrupole moment Q of +751 mb (Stone, IAEA, INDC(NDS)-0833, 2021).", "By Löwdin's projections in the DFT code, Ir's d orbitals hold 8.13 electrons, and dxy + dx²−y² − (dxz + dyz)/2 − dz² is −0.07, with z along the axis of Vzz. These counts move charge from anions to cations, so they compare only between sites with like neighbours, and to about 0.03 electron. A positive imbalance makes Vzz more positive, but uneven p orbitals, which aren't counted, often outweigh it.", "The isomer shift is against Ir metal, from the density at the nucleus by a straight line that is fitted to the measured shifts of 7 sites. So few sites make the known error itself unsure, and five of them are complex ions, which we calculated in salts of our own choice."]}, "run_times": {"this_property": ["r²SCAN single point with electric field gradients (10 atoms, 1,960 k-points): 3.5 min on 4 vCPUs (Intel Xeon).", "r²SCAN single point with electric field gradients on a coarser k-mesh as a check (10 atoms, 968 k-points): 43 s on 4 vCPUs (Intel Xeon).", "r²SCAN single point (10 atoms, 432 k-points): 56 s on 4 vCPUs (Intel Xeon).", "Together these used 21 vCPU-minutes."]}}